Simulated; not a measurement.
{"formula": "AlNb4Te4", "space_group": "Pbam", "property": "band gap", "method": {"name": "HSE06, without phonons or spin–orbit coupling", "program": "dft", "known_error": "In our tests HSE06 closed several narrow gaps, of up to 0.3 eV, and an optical one of 0.75 eV. A zero can also be false where the real crystal has a lower symmetry."}, "notes": ["The calculation keeps the crystal's symmetry, so it could miss a gap that needs orbitals or charges to order, or atoms to pair."], "values": {"band_gap_eV": 0.0, "band_gap_with_spin_orbit_eV": null}, "structure": {"cell": {"a": 10.647, "b": 18.284, "c": 4.873}, "sites": [["Al", "4e", 0, 0, 0.2502], ["Nb", "4g", 0.0657, 0.1252, 0], ["Nb", "4g", 0.218, 0.9667, 0], ["Nb", "4h", 0.1081, 0.886, 0.5], ["Nb", "4h", 0.1973, 0.0645, 0.5], ["Te", "4g", 0.1781, 0.8135, 0], ["Te", "4g", 0.168, 0.6075, 0], ["Te", "4h", 0.1006, 0.2096, 0.5], ["Te", "4h", 0.1415, 0.4397, 0.5]], "relaxed_in": "r²SCAN+rVV10", "starting_structure": "a guess, made by putting other elements into another crystal's structure, and relaxing or resizing it with learned potentials"}, "ground_state": {"method": "r²SCAN+rVV10", "program": "dft", "energy_above_hull_meV_per_atom": 0, "band_gap_eV": 0.0, "band_gap_with_spin_orbit_eV": 0.0, "magnetic_order": "none"}, "notes_on_the_results": {"notes": ["HSE06 with spin–orbit coupling wasn't run, since so plain a metal would have no gap with it either."]}, "run_times": {"this_property": ["HSE06 single point with band energies (36 atoms, 8 k-points, bands at 11 k-points): 2.6 min on 32 vCPUs (Intel Xeon).", "HSE06 single point (36 atoms, 8 k-points): 78 s on 32 vCPUs (Intel Xeon).", "Together these used 2.1 vCPU-hours."]}}